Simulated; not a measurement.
{"formula": "Ta4MoRh", "space_group": "P4/mmm", "property": "Bader charges", "method": {"name": "r²SCAN, with Bader's analysis of the density", "program": "our DFT code", "known_error": "In our tests on over 100 crystals, our DFT code's and VASP's mean charges of an element differed by 0.01 e in the median, and by about 0.3 e at most, in perchlorates, where our DFT code's match a calculation with all the electrons."}, "notes": ["Sites are numbered by element in the order of the structure's list, and are given only where an element's atoms differ by 0.05 e or more.", "A Bader charge is not an oxidation state: in a salt it's usually smaller, and in an alloy it also counts how the atoms share the space.", "Our own script averages the atoms' charges, and gives any maximum of the density on a bond between two like atoms of a non-metal or metalloid to those atoms.", "Electrons between the atoms, as in an electride, count as an atom's unless the density has a maximum there.", "The values leave out spin–orbit coupling."], "values": {"mean_charges_e": {"Ta": 0.46, "Mo": -0.53, "Rh": -1.32}, "charges_of_unlike_sites_e": {"Ta1": 0.55, "Ta2": 0.37}, "mean_basin_volumes_Å3": {"Ta": 16.1, "Mo": 17.5, "Rh": 18.9}}, "structure": {"cell": {"a": 3.219, "c": 9.746}, "sites": [["Ta", "2g", 0, 0, 0.3387], ["Ta", "2h", 0.5, 0.5, 0.1628], ["Mo", "1a", 0, 0, 0], ["Rh", "1d", 0.5, 0.5, 0.5]], "relaxed_in": "r²SCAN", "starting_structure": "a calculated one from the Alexandria database"}, "ground_state": {"method": "r²SCAN", "program": "our DFT code", "energy_above_hull_meV_per_atom": 47, "magnetic_order": "none"}, "run_times": {"this_property": ["Our DFT code, r²SCAN single point with Bader charges (6 atoms, 864 k-points): 32 s on 4 vCPUs (AMD EPYC)."]}}